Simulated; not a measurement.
{"formula": "Ta2Ru5SnB2", "space_group": "P4/mbm", "property": "electric field gradients and quadrupole couplings", "method": {"name": "r²SCAN", "program": "dft", "known_error": "In our tests on 74 crystals, 83 quadrupole couplings of various elements lay typically 10% from the measured ones, and within 25% four times in five, though small ones can be far off."}, "notes": ["The gradients are for atoms at rest. Vzz is the tensor's principal value of largest size. A coupling is the size of eQVzz/h, for the isotope's tabulated quadrupole moment Q (Stone, IAEA, INDC(NDS)-0833, 2021). A site's number counts its element's sites in the structure's order.", "Spin–orbit coupling is left out, which can move the gradients at and beside Ta and Sn. In our tests it moved some heavy elements' by next to nothing, and Bi's in Bi₂Se₃ by over half."], "caution": "Some of these results are doubtful; see the notes after them.", "values": {"sites": {"Ta": {"Vzz_1e21_V_per_m2": 14.3, "asymmetry": 0.86, "isotope": "181Ta", "quadrupole_coupling_size_MHz": 1096, "highest_NQR_line_MHz": 216}, "Ru1": {"Vzz_1e21_V_per_m2": 7.47, "asymmetry": 0.15, "isotope": "101Ru", "quadrupole_coupling_size_MHz": 83.1, "highest_NQR_line_MHz": 24.8}, "Ru2": {"Vzz_1e21_V_per_m2": -1.65, "asymmetry": 0.71, "isotope": "101Ru", "quadrupole_coupling_size_MHz": 18.3, "highest_NQR_line_MHz": 5.08}, "Sn": {"Vzz_1e21_V_per_m2": 8.15, "asymmetry": 0.0}, "B": {"Vzz_1e21_V_per_m2": 0.27, "asymmetry": 0.64, "Vzz_axis": "at right angles to c", "isotope": "11B", "quadrupole_coupling_size_MHz": 0.262, "highest_NQR_line_MHz": 0.14}}}, "structure": {"cell": {"a": 9.397, "c": 3.015}, "sites": [["Ta", "4g", 0.1764, 0.6764, 0], ["Ru", "2c", 0, 0.5, 0.5], ["Ru", "8j", 0.0712, 0.2209, 0.5], ["Sn", "2a", 0, 0, 0], ["B", "4g", 0.378, 0.878, 0]], "relaxed_in": "r²SCAN", "starting_structure": "a calculated one from the Alexandria database"}, "ground_state": {"method": "r²SCAN", "program": "dft", "energy_above_hull_meV_per_atom": 0, "magnetic_order": "none"}, "notes_on_the_results": {"notes": ["By Löwdin's projections, B's p orbital along the axis of Vzz holds 0.88 electrons, and the two across it 0.87 each on average. These counts move charge from anions to cations, so they compare only between sites with like neighbours, and to about 0.03 electron. In our tests an imbalance of under 0.2 electron followed the gradient poorly.", "At Ta, Ru1, Ru2 and Sn, a coarser mesh of k-points may change the gradient by up to a quarter, or by 0.04 × 10²¹ V/m² where it is small.", "Where the asymmetry is near 1, Vzz's sign and axis say little."]}, "run_times": {"this_property": ["r²SCAN single point with electric field gradients, 2 runs (20 atoms): 15 s (324 k-points) and 32 s (700 k-points) on 16 vCPUs (Intel Xeon).", "r²SCAN single point (20 atoms, 324 k-points): 10 s on 16 vCPUs (AMD EPYC).", "Together these used 15 vCPU-minutes."]}}